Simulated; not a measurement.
{"formula": "CaAu2GeSe2S2", "space_group": "C2", "property": "surface energy and band edges", "of": {"face": "(1 1 1)", "terminations": ["Ge, with Se at 0.22 Å beneath it as cut", "Au, with Ca at 0.69 Å beneath it as cut"]}, "method": {"name": "r²SCAN+rVV10 on a slab", "program": "dft"}, "notes": ["The cut breaks 1.6 Au–Se (2.43 Å), 1.6 Ca–S (2.79 Å) and 1.6 Ge–S (2.25 Å) bonds per nm², besides 3.3 Au–Se (3.26 Å) and 1.6 Ca–Se (3.69 Å) contacts, for the two new faces together.", "The slab's two sides differ, so its energy and stress are their means, and any pair of numbers is in the order of the terminations.", "The slab is bare and stoichiometric. A learned potential (PET-OMat) chose its cut and starting positions, from which r²SCAN+rVV10 relaxed it, with its middle held.", "The values leave out spin–orbit coupling.", "The remaining notes are on the crystal's structure and ground state.", "The gap in r²SCAN+rVV10 is typically 20 to 30% too narrow, by our tests."], "caution": "Some of these results are doubtful; see the notes after them.", "values": {"mean_surface_energy_J_per_m2": null, "ionisation_energy_eV": null, "electron_affinity_eV": null}, "structure": {"cell": {"a": 10.697, "b": 7.042, "c": 6.424, "beta": 125.86}, "sites": [["Ca", "2a", 0, 0, 0], ["Au", "2b", 0, 0.287, 0.5], ["Au", "2b", 0, 0.7168, 0.5], ["Ge", "2a", 0, 0.513, 0], ["Se", "4c", 0.1667, 0.3127, 0.9663], ["S", "4c", 0.1487, 0.7007, 0.3454]], "relaxed_in": "r²SCAN+rVV10", "starting_structure": "a calculated one from the Open Quantum Materials Database", "slab": {"atoms": 48, "thickness_A": 19.3, "surface_cell": {"a": 6.4, "b": 9.53, "gamma": 85.6}}}, "ground_state": {"method": "r²SCAN+rVV10", "program": "dft", "energy_above_hull_meV_per_atom": 89, "magnetic_order": "none"}, "notes_on_the_results": {"notes": ["More than 3.5 Å below the face, neighbouring atoms move 0.5 Å against each other as the slab relaxes, so it may no longer be a piece of this crystal. So its figures are unreliable, and none is given as a value."], "on_the_method": {"known_error": "None applies, since it gives no value."}}, "run_times": {"this_property": ["The learned potential PET-OMat, first guess at the structure, which DFT may not use (8 atoms): 10 s on 4 vCPUs (Intel Xeon).", "The learned potential PET-OMat, screening and relaxations of candidate slabs, 4 runs (at most 128 atoms): from 1.8 min (1 face) to 8.0 min (12 faces) on 16 vCPUs, summing to 15 min.", "r²SCAN+rVV10 single point, 22 runs: from 10 s (16 atoms, 48 k-points) to 16 min (96 atoms, 30 k-points, cell with vacuum) on 16 vCPUs, summing to 57 min.", "r²SCAN+rVV10 single point, 3 runs: from 26 s (8 atoms, 96 k-points) to 36 s (16 atoms, 54 k-points) on 4 vCPUs (Intel Xeon), summing to 94 s.", "r²SCAN+rVV10 relaxation in a fixed cell, 6 runs (cell with vacuum): from 52 s (32 atoms, 6 k-points, 11 steps) to 4.6 min (80 atoms, 4 k-points, 10 steps) on 16 vCPUs, summing to 11 min.", "r²SCAN+rVV10 single point with band energies, 3 runs (bands at 17 k-points, cell with vacuum): from 1.8 min (48 atoms, 12 k-points) to 3.5 min (80 atoms, 9 k-points) on 16 vCPUs, summing to 7.4 min.", "r²SCAN+rVV10 single point with band energies, 2 runs (8 atoms, bands at 1 k-point): 12 s (48 k-points) and 16 s (75 k-points) on 4 vCPUs (Intel Xeon).", "HSE06 single point with band energies (8 atoms, 75 k-points, bands at 3 k-points): 30 s on 16 vCPUs (AMD EPYC).", "Together these used 24 vCPU-hours.", "These runs were for 6 cuts of its faces together."]}}